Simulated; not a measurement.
{"formula": "ZrTa5Nb4", "space_group": "P4/mmm", "property": "plasma frequency and Fermi velocity", "method": {"name": "r²SCAN", "program": "The DFT code and BoltzTraP2 26.3.1", "known_error": "In our tests on 28 metals, its plasma frequencies missed the measured ones by 13% in the median and were mostly too high, most of all in the magnets Fe and FeSn, at 1.7 and 2.6 times the measured."}, "notes": ["BoltzTraP2 interpolated the bands from 759 irreducible k-points. The sums over the Fermi surface are at 300 K, without spin–orbit coupling. The plasma frequency is Drude's, unscreened. All electrons are taken to have one mean free path λ, which isn't calculated. Correlations that make electrons heavier are left out."], "structure": {"cell": {"a": 3.316, "c": 16.859}, "sites": [["Zr", "1a", 0, 0, 0], ["Ta", "1d", 0.5, 0.5, 0.5], ["Ta", "2h", 0.5, 0.5, 0.1143], ["Ta", "2h", 0.5, 0.5, 0.3039], ["Nb", "2g", 0, 0, 0.206], ["Nb", "2g", 0, 0, 0.4027]], "relaxed_in": "r²SCAN", "starting_structure": "a calculated one from the Alexandria database"}, "values": {"plasma_frequency_eV": 6.24, "rms_fermi_velocity_1e5_m_per_s": 4.65, "resistivity_times_mean_free_path_1e-16_ohm_m2": 6.21, "lowest_plasma_frequency_eV": 4.21, "highest_plasma_frequency_eV": 7.04, "resistivity_times_mean_free_path_along_best_axis_1e-16_ohm_m2": 4.84, "resistivity_times_mean_free_path_along_worst_axis_1e-16_ohm_m2": 14.4}, "ground_state": {"method": "r²SCAN", "program": "dft", "energy_above_hull_meV_per_atom": 49, "magnetic_order": "none"}, "notes_on_the_results": {"notes": ["The plasma frequency is 7.04 eV in the ab plane and 4.21 along c, with a root mean square of 6.24. On their own k-mesh, these sums have 1.28 states per eV and atom at the Fermi level.", "The resistivity times λ is 4.84 × 10⁻¹⁶ Ω m² in the ab plane and 14.4 along c, with a harmonic mean of 6.21."]}, "run_times": {"this_property": ["r²SCAN single point with band energies (10 atoms, 288 k-points, bands at 56 k-points): 30 s on 4 vCPUs (AMD EPYC).", "r²SCAN single point with band energies, 6 runs (10 atoms, 288 k-points): from 12 s (bands at 304 k-points) to 27 s (bands at 759 k-points) on 16 vCPUs (AMD EPYC), summing to 1.7 min.", "BoltzTraP2, band interpolation and Boltzmann transport, 4 runs (10 atoms, 15 bands): from 6 s (56 irreducible k-points) to 9 s (759 irreducible k-points) on 4 vCPUs (Intel Xeon), summing to 27 s.", "Together these used 32 vCPU-minutes."]}}